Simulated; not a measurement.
{"formula": "La2PtAg", "space_group": "P4/mmm", "property": "plasma frequency and Fermi velocity", "method": {"name": "r²SCAN", "program": "The DFT code and BoltzTraP2 26.3.1", "known_error": "In our tests on 28 metals, its plasma frequencies missed the measured ones by 13% in the median and were mostly too high, most of all in the magnets Fe and FeSn, at 1.7 and 2.6 times the measured."}, "notes": ["BoltzTraP2 interpolated the bands from 192 irreducible k-points. The sums over the Fermi surface are at 300 K, without spin–orbit coupling. The plasma frequency is Drude's, unscreened. All electrons are taken to have one mean free path λ, which isn't calculated. Correlations that make electrons heavier are left out."], "values": {"plasma_frequency_eV": 4.91, "rms_fermi_velocity_1e5_m_per_s": 4.89, "resistivity_times_mean_free_path_1e-16_ohm_m2": 10.7, "lowest_plasma_frequency_eV": 4.9, "highest_plasma_frequency_eV": 4.94, "resistivity_times_mean_free_path_along_best_axis_1e-16_ohm_m2": 10.6, "resistivity_times_mean_free_path_along_worst_axis_1e-16_ohm_m2": 11.1}, "structure": {"cell": {"a": 3.722, "c": 7.52}, "sites": [["La", "2g", 0, 0, 0.2309], ["Pt", "1c", 0.5, 0.5, 0], ["Ag", "1d", 0.5, 0.5, 0.5]], "relaxed_in": "r²SCAN", "starting_structure": "a calculated one from the Alexandria database"}, "ground_state": {"method": "r²SCAN", "program": "dft", "energy_above_hull_meV_per_atom": 79, "magnetic_order": "none"}, "notes_on_the_results": {"notes": ["The plasma frequency is 4.90 eV in the ab plane and 4.94 along c, with a root mean square of 4.91. On their own k-mesh, these sums have 1.01 states per eV and atom at the Fermi level.", "The resistivity times λ is 10.6 × 10⁻¹⁶ Ω m² in the ab plane and 11.1 along c, with a harmonic mean of 10.7.", "The remaining notes are on the crystal's structure and ground state.", "The crystal lies 79 meV per atom above another structure of this formula, one built by analogy with a form of La₂CoAg, in space group P2_1/m."]}, "run_times": {"this_property": ["r²SCAN single point with band energies, 3 runs (4 atoms, 432 k-points): from 13 s (bands at 75 k-points) to 30 s (bands at 320 k-points) on 4 vCPUs (Intel Xeon), summing to 60 s.", "BoltzTraP2, band interpolation and Boltzmann transport, 2 runs (4 atoms, 4 bands): 5 s (192 irreducible k-points) and 6 s (75 irreducible k-points) on 4 vCPUs (AMD EPYC).", "Together these used 4.7 vCPU-minutes."]}}